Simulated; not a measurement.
{"formula": "Ca5Pt4Au", "space_group": "P4/mmm", "property": "electric field gradients and quadrupole couplings", "method": {"name": "r²SCAN", "program": "dft", "known_error": "These runs use's own PAW data, which differ from the ground state's."}, "notes": ["The gradients are for atoms at rest. Vzz is the tensor's principal value of largest size. A coupling is the size of eQVzz/h, for the isotope's tabulated quadrupole moment Q (Stone, IAEA, INDC(NDS)-0833, 2021). A site's number counts its element's sites in the structure's order.", "Spin–orbit coupling is left out, which can move the gradients at and beside Pt and Au. In our tests it moved some heavy elements' by next to nothing, and Bi's in Bi₂Se₃ by over half."], "caution": "Some of these results are doubtful; see the notes after them.", "values": {"sites": {"Ca1": {"Vzz_1e21_V_per_m2": 0.28, "asymmetry": 0.0, "isotope": "43Ca", "quadrupole_coupling_size_MHz": 0.281, "highest_NQR_line_MHz": 0.06}, "Ca2": {"Vzz_1e21_V_per_m2": 0.28, "asymmetry": 0.0, "isotope": "43Ca", "quadrupole_coupling_size_MHz": 0.272, "highest_NQR_line_MHz": 0.058}, "Ca3": {"Vzz_1e21_V_per_m2": -0.05, "asymmetry": 0.0, "isotope": "43Ca", "quadrupole_coupling_size_MHz": 0.051, "highest_NQR_line_MHz": 0.011}, "Pt1": {"Vzz_1e21_V_per_m2": null}, "Pt2": {"Vzz_1e21_V_per_m2": null}, "Au": {"Vzz_1e21_V_per_m2": -0.53, "asymmetry": 0.0, "Vzz_axis": "along c", "isotope": "197Au", "quadrupole_coupling_size_MHz": 7.06, "highest_NQR_line_MHz": 3.53}}}, "structure": {"cell": {"a": 3.497, "c": 17.476}, "sites": [["Ca", "1a", 0, 0, 0], ["Ca", "2g", 0, 0, 0.1946], ["Ca", "2g", 0, 0, 0.3897], ["Pt", "2h", 0.5, 0.5, 0.0979], ["Pt", "2h", 0.5, 0.5, 0.2944], ["Au", "1d", 0.5, 0.5, 0.5]], "relaxed_in": "r²SCAN", "starting_structure": "a calculated one from the Alexandria database"}, "ground_state": {"method": "r²SCAN", "program": "dft", "energy_above_hull_meV_per_atom": 34, "magnetic_order": "none"}, "notes_on_the_results": {"notes": ["In 10²¹ V/m², Vzz comes out as −0.01 (asymmetry 0.00) at Pt1 and +0.2 (asymmetry 0.00) at Pt2. That isn't given as a value, since it changes much with the k-points.", "At Au, a coarser mesh of k-points changes the gradient by 8%.", "By Löwdin's projections in the DFT code, Au's d orbitals hold 9.73 electrons, and dxy + dx²−y² − (dxz + dyz)/2 − dz² is 0.00, with z along the axis of Vzz. These counts move charge from anions to cations, so they compare only between sites with like neighbours, and to about 0.03 electron. A positive imbalance makes Vzz more positive, but uneven p orbitals, which aren't counted, often outweigh it.", "The gradient at Au is less sure than the known error says. Those of linear gold(I) were 11 to 38% too small, and those of square-planar gold(III) up to 1.9 mm/s off, most of all where the measured one is near zero.", "At Ca1, Ca2 and Ca3, a coarser mesh of k-points may change the gradient by up to a quarter, or by 0.04 × 10²¹ V/m² where it is small."]}, "run_times": {"this_property": ["r²SCAN single point with electric field gradients (10 atoms, 1,944 k-points): 2.6 min on 4 vCPUs (Intel Xeon).", "r²SCAN single point with electric field gradients on a coarser k-mesh as a check (10 atoms, 900 k-points): 33 s on 4 vCPUs (Intel Xeon).", "r²SCAN single point (10 atoms, 392 k-points): 30 s on 4 vCPUs (AMD EPYC).", "Together these used 15 vCPU-minutes."]}}